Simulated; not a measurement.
{"formula": "Bi3In5S12", "space_group": "C2/m", "property": "relaxed structure and formation energy", "method": {"name": "r²SCAN", "program": "dft", "known_error": "On compounds other than oxides and halides in our tests, it missed measured formation enthalpies by 0.06 eV per atom and volumes by 1.6% on average. Its competing phases and elements may have used any of our builds. Put on one zero, their energies agreed within 0.13 meV per atom in nine of ten, but about one magnetic run in fifty ended in another state."}, "notes": ["The values with spin–orbit coupling rest on a further run, with no atom moved. All the others leave it out. In our tests on four compounds of Pb, formation energies lay 0.12 eV per atom below measured enthalpies on average without the coupling, and 0.03 below with it.", "The hull is built from a list of measured and predicted phases of these elements, in the same method. Most of those were relaxed by a learned potential and then loosely by DFT, which in a few left the potential's cell as it was.", "Without spin–orbit coupling, which lowers free atoms of Tl, Pb, Bi and Po, the cohesive energy is too high.", "A label such as Bi1 counts that element's sites, in the structure's order.", "With spin–orbit coupling a gap in r²SCAN is usually too narrow, so it needn't be nearer the real one than the gap without."], "caution": "Some of these results are doubtful; see the notes after them.", "values": {"formation_energy_eV_per_atom": -0.634, "energy_above_hull_meV_per_atom": 10, "cohesive_energy_eV_per_atom": 3.35, "band_gap_eV": 1.65, "gap_is_direct": false, "least_direct_gap_eV": 1.73, "density_g_per_cm3": 5.6, "volume_Å3_per_atom": 23.52, "magnetic_order": "none", "formation_energy_with_spin_orbit_eV_per_atom": -0.587, "band_gap_with_spin_orbit_eV": 1.53, "least_direct_gap_with_spin_orbit_eV": 1.6, "dimensions_of_bonding": 3, "is_polar": false, "nearest_neighbours_Å": {"In–S": 2.52, "Bi–S": 2.63}, "neighbours": {"Bi1": "8 S (4 at 2.63 to 2.92 and 4 at 3.36 to 3.41 Å)", "Bi2": "8 S (3 at 2.64 to 2.75 and 5 at 3.19 to 3.41 Å)", "Bi3": "7 S (5 at 2.64 to 2.86 and 2 at 3.40 Å) [1 more S at 3.96 Å]", "In1, In2, In3, In4, In5 and In6": "6 S at 2.52 to 2.83 Å [InS₆ octahedron, uneven bonds, angles 83 to 100°]", "S1": "2 In at 2.58 and 2.63 Å and 2 Bi at 2.79 Å", "S2, S4 and S7": "3 In at 2.52 to 2.67 Å and 2 Bi at 3.19 to 3.40 Å", "S3": "2 In at 2.83 Å and 3 Bi (2 at 2.86 and 1 at 2.92 Å)", "S5": "3 Bi (2 at 2.64 and 1 at 2.80 Å)", "S6": "3 In (2 at 2.54 and 1 at 2.59 Å) and 1 Bi at 3.41 Å", "S8": "1 In at 2.61 Å and 2 Bi at 2.63 Å", "S9": "4 In (1 at 2.57, 1 at 2.61 and 2 at 2.70 Å)", "S10 and S11": "2 In at 2.59 to 2.65 Å and 3 Bi (1 at 2.64 to 2.75 and 2 at 3.36 to 3.41 Å)", "S12": "5 In (1 at 2.68, 2 at 2.72 and 2 at 2.82 Å)"}, "shortest_distances_of_other_pairs_Å": {"In–In": 3.74, "Bi–Bi": 3.89}, "lowest_mixture_of_other_formulas": [{"formula": "BiInS3", "space_group": "Pnma", "share_of_atoms": 0.75, "formation_energy_eV_per_atom": -0.603, "structure_is_by_analogy": true}, {"formula": "In2S3", "space_group": "I4_1/amd", "share_of_atoms": 0.25, "formation_energy_eV_per_atom": -0.767, "structure_is_from": "the Materials Project"}], "energy_above_that_mixture_meV_per_atom": 10}, "structure": {"cell": {"a": 33.42, "b": 3.893, "c": 14.465, "beta": 90.37}, "sites": [["Bi", "4i", 0.1344, 0, 0.4855], ["Bi", "4i", 0.3228, 0, 0.7698], ["Bi", "4i", 0.447, 0, 0.2903], ["In", "2a", 0, 0, 0], ["In", "2c", 0, 0, 0.5], ["In", "4i", 0.0699, 0, 0.22], ["In", "4i", 0.2179, 0, 0.9161], ["In", "4i", 0.3264, 0, 0.2799], ["In", "4i", 0.4022, 0, 0.0058], ["S", "4i", 0.0057, 0, 0.3186], ["S", "4i", 0.0621, 0, 0.9013], ["S", "4i", 0.1144, 0, 0.6816], ["S", "4i", 0.1251, 0, 0.1028], ["S", "4i", 0.1931, 0, 0.3483], ["S", "4i", 0.2217, 0, 0.7372], ["S", "4i", 0.2277, 0, 0.0902], ["S", "4i", 0.3185, 0, 0.459], ["S", "4i", 0.3376, 0, 0.1016], ["S", "4i", 0.397, 0, 0.6897], ["S", "4i", 0.4473, 0, 0.473], ["S", "4i", 0.4661, 0, 0.8947]], "relaxed_in": "r²SCAN", "before_relaxation": {"source": "a calculated one from the Materials Project", "space_group": "P1", "cell": {"a": 3.921, "b": 14.566, "c": 16.873, "alpha": 90.57, "beta": 96.67, "gamma": 90}, "sites": [["Bi", "1a", 0, 0, 0], ["Bi", "1a", 0.0854, 0.4187, 0.208], ["Bi", "1a", 0.221, 0.9436, 0.4627], ["Bi", "1a", 0.3982, 0.2237, 0.8357], ["Bi", "1a", 0.6773, 0.1902, 0.3748], ["Bi", "1a", 0.8613, 0.473, 0.7458], ["In", "1a", 0.1397, 0.708, 0.3], ["In", "1a", 0.2118, 0.4265, 0.4485], ["In", "1a", 0.3291, 0.7912, 0.6679], ["In", "1a", 0.4776, 0.4873, 0.9636], ["In", "1a", 0.5393, 0.2052, 0.1028], ["In", "1a", 0.5411, 0.7052, 0.1055], ["In", "1a", 0.602, 0.93, 0.2474], ["In", "1a", 0.7489, 0.6255, 0.536], ["In", "1a", 0.8571, 0.989, 0.7572], ["In", "1a", 0.947, 0.7149, 0.9079], ["S", "1a", 0.0127, 0.604, 0.0331], ["S", "1a", 0.0831, 0.8115, 0.1739], ["S", "1a", 0.1089, 0.2347, 0.2108], ["S", "1a", 0.1413, 0.0183, 0.3146], ["S", "1a", 0.2, 0.6081, 0.4302], ["S", "1a", 0.2171, 0.2478, 0.4678], ["S", "1a", 0.3033, 0.6171, 0.649], ["S", "1a", 0.3092, 0.9683, 0.6606], ["S", "1a", 0.3449, 0.3585, 0.7116], ["S", "1a", 0.4107, 0.6007, 0.8512], ["S", "1a", 0.4162, 0.028, 0.875], ["S", "1a", 0.4725, 0.8042, 0.98], ["S", "1a", 0.5363, 0.3904, 0.0893], ["S", "1a", 0.5423, 0.0294, 0.1155], ["S", "1a", 0.6094, 0.6122, 0.2268], ["S", "1a", 0.6701, 0.3885, 0.3331], ["S", "1a", 0.6725, 0.8108, 0.3601], ["S", "1a", 0.745, 0.0632, 0.4941], ["S", "1a", 0.763, 0.7968, 0.5606], ["S", "1a", 0.7777, 0.4465, 0.5488], ["S", "1a", 0.8529, 0.169, 0.74], ["S", "1a", 0.8787, 0.8102, 0.7831], ["S", "1a", 0.9367, 0.3987, 0.8938], ["S", "1a", 0.9777, 0.1816, 0.9969]]}}, "notes_on_the_results": {"notes": ["DFT reaches this structure both by itself and after a learned potential has taken the relaxation's first steps. No distortion of lower symmetry was looked for, except any that an order of spins or orbitals brings, so the crystal may be unstable against one.", "The crystal's relaxation began in space group P1 with 40 atoms in the primitive cell, and ended within 0.03 Å of the higher symmetry of space group C2/m.", "Through its 8 S, Bi1 shares faces with 2 Bi, edges with 4 Bi and 4 In, and corners with 4 In. Through its 8 S, Bi2 shares faces with 2 Bi and 1 In, edges with 2 Bi and 3 In, and corners with 8 In. Through its 7 S, Bi3 shares faces with 2 Bi, edges with 2 Bi and 4 In, and corners with 8 In. Through its 6 S, each In shares a face with 0 to 1 Bi, edges with 0 to 6 Bi and 2 to 8 In, and corners with 4 Bi and 1 to 4 In (In–S–In 122 to 178°).", "The formation energy is relative to rhombohedral Bi, tetragonal In and orthorhombic S₈.", "No other structure of this formula was found to lie lower.", "The relaxed crystal is itself among the listed phases, one from the Materials Project, and the Materials Project or the COD lists a sample in that entry's space group, which needn't be the relaxed crystal's.", "No moments survive from a start with parallel spins.", "The band gap is indirect, from a point near k = (0.94, 0.1, 0.08) to the zone-boundary point k = (0, 0, 0.5). The least direct gap lies at a point near k = (0.25, 0, −0.37). Here k is in the reciprocal axes of the conventional cell.", "Its band edges weren't searched for again with spin–orbit coupling, so its gap with that may be too wide.", "Spin–orbit coupling narrows the gap in r²SCAN little, if at all. In our tests on such compounds of Pb, Bi or Po, that gap was typically 20 to 30% narrower than HSE06's, which may itself be too wide."]}, "run_times": {"relaxation_and_ground_state": ["The learned potential PET-MAD, first guess at the structure, which DFT may not use (40 atoms): 21 s on 4 vCPUs (Intel Xeon).", "r²SCAN single point, 3 runs (40 atoms): from 56 s (8 k-points) to 2.4 min (10 k-points, spin-polarised) on 4 vCPUs (Intel Xeon), summing to 4.6 min.", "r²SCAN relaxation (40 atoms, 10 k-points, 10 steps): 3.2 min on 4 vCPUs (Intel Xeon 6975P-C).", "r²SCAN relaxation, 2 runs (40 atoms): 17 s (8 k-points, 6 steps) and 84 s (48 k-points, 2 steps) on 16 vCPUs.", "r²SCAN single point with band energies, 2 runs (40 atoms, 10 k-points): 75 s (bands at 30 k-points) and 92 s (bands at 37 k-points) on 4 vCPUs.", "r²SCAN single point with band energies (40 atoms, 10 k-points, bands at 22 k-points): 4 s on one H100 GPU.", "r²SCAN+SOC single point with band energies (40 atoms, 8 k-points, bands at 14 k-points): 75 s on 16 vCPUs (AMD EPYC).", "Together these used 91 vCPU-minutes and 4 s of an H100."]}}